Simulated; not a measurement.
{"formula": "Pt5InP", "space_group": "P4/mmm", "property": "dilute substitutional solute", "of": {"solute": "Al"}, "method": {"name": "r²SCAN supercell, relaxed in a fixed cell and corrected for its strain", "program": "dft", "known_error": "In pure non-magnetic metals, plain r²SCAN missed 22 measured heats of solution by 0.13 eV on average and up to 0.5, 32 changes of volume by 0.6 Å³ and up to 3.8, with transition metals' the worst, and 18 bindings with a vacancy by 0.07 eV and up to 0.2, and all three heats at saturation were 0.3 to 0.7 eV too high; no compound was checked."}, "notes": ["One atom of Al took the place of one of In or P or Pt in a supercell of 56 atoms that repeats every 10.6 Å, and the atoms were relaxed in the fixed cell. Each of four unlike sites was calculated.", "An element's sites are numbered in the order in which the structure lists them.", "The values leave out spin–orbit coupling."], "structure": {"cell": {"a": 3.963, "c": 7.025}, "sites": [["Pt", "1a", 0, 0, 0], ["Pt", "4i", 0, 0.5, 0.2977], ["In", "1c", 0.5, 0.5, 0], ["P", "1b", 0, 0, 0.5]], "relaxed_in": "r²SCAN", "starting_structure": "a calculated one from the Materials Project"}, "values": {"replaces": "In", "heat_of_solution_from_its_element_eV": -2.98, "chemical_potential_of_the_replaced_atom_for_that_heat_from_its_element_eV": -2.02, "heat_of_solution_at_saturation_eV": 0.1, "change_of_volume_Å3_per_solute_atom": -5.4}, "ground_state": {"method": "r²SCAN", "program": "dft", "energy_above_hull_meV_per_atom": 0, "magnetic_order": "none"}, "notes_on_the_results": {"notes": ["Its heat of solution on In is −2.98 eV, counted from fcc Al (space group Fm-3m), so dissolving it gives off heat. That is for the growth of the host that favours the solute most, with a chemical potential, counted from the element at 0 K, of −2.02 eV for In, in equilibrium with elemental Pt and solid Pt₅P₂ from the Materials Project. The heat would be −2.58 eV on P, −0.44 eV on Pt2 and −0.03 eV on Pt1, in the growth that favours each. So those differences needn't be site preferences. The Al prefers the site of In to that of P by 0.67 eV where the host is grown poorest in In, the site of In to that of P by 0.12 eV where it is poorest in P, and the site of In to that of P by 0.17 eV where it is poorest in Pt. At saturation the heat on In is 0.10 eV, with chemical potentials, counted from the elements at 0 K, of −2.14 eV for Al and −1.09 eV for In, in equilibrium with solid Pt₅AlP from the Materials Project. The higher the heat at saturation, the less dissolves.", "With the Al on In, relaxing moves the nearest atoms: 12 Pt by 0.05 Å inwards on average. The Al stays on the site, and as nearest neighbours has 12 Pt at 2.71 to 2.85 Å. By the cell's stress and the host's bulk modulus, each atom of Al would shrink the crystal by 5.4 Å³, or 34% of a mean atom's volume. For the fixed cell's strain, 0.01 eV has been taken off its energy there. This state has no moments, and no run started with one on the solute.", "On P the Al would change the volume by +2.6 Å³, and has 8 Pt at 2.48 Å. On Pt2 it would change the volume by +1.6 Å³, and has 7 Pt at 2.64 to 2.78 Å, 2 P at 2.65 Å and 2 In at 2.95 Å. On Pt1 it would change the volume by +1.2 Å³, and has 8 Pt at 2.77 Å and 4 In at 2.90 Å.", "No site between the atoms was calculated. Each cell was relaxed again after the Al had been pushed 0.3 Å off its place, so that no symmetry could hold it. That gained no more than 0.02 eV. A lower form may still have been missed. Zero-point motion and the entropy of vibrations are left out."]}, "run_times": {"this_property": ["Choice of a supercell: 2 s on 16 vCPUs (AMD EPYC).", "r²SCAN single point, 3 runs (7 atoms, 1,536 k-points): 19 to 25 s each on 4 vCPUs (AMD EPYC), summing to 63 s.", "r²SCAN single point, 8 runs (56 atoms): from 22 s (16 k-points, spin-polarised) to 2.7 min (192 k-points) on 16 vCPUs (AMD EPYC), summing to 7.6 min.", "r²SCAN relaxation in a fixed cell, 12 runs (56 atoms, 16 k-points): from 19 s (4 steps) to 67 s (5 steps) on 16 vCPUs (AMD EPYC), summing to 7.2 min.", "Together these used 4.0 vCPU-hours.", "Its runs, timed or not, include those on the perfect crystal, but not any shared ones behind its elements' energies and its competing phases."]}}